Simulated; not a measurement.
{"material": "amorphous SiO₂/largely crystalline HfO₂ with an oxide layer of 75% Pm and 25% Mg", "family": "dipole layers between amorphous silica and largely crystalline hafnia", "design": {"dopant": "Pm", "codopant": "Mg", "share": 25}, "added_cations_1e14_per_cm2": {"Mg": 1.81, "Pm": 5.44}, "method": "Learned potentials made this structure. NEP89 quenched the two films, and PET-MAD relaxed them, and then, with every mass set to 25 u, melted the middle of the stack at 5000 K, held it at 3200 K for 4.5 ps, cooled it to 1400 K in 9 ps and then to 100 K, and relaxed it. r²SCAN in our DFT code at 500 eV (PAW, Γ point, dipole correction) then relaxed it for up to 12 steps, towards 0.12 eV/Å. Atoms tagged 0 stayed where the potentials put them, and those tagged 2 moved as one body. The undoped stacks' and crystalline oxides' values were calculated beforehand in our DFT code, with the same PAW files. A threshold shift is the vacuum step of a blank, which is the same stack with a layer of HfO₂, less this stack's. The learned potential is poor for open 4f shells, so it melted La in place of Pm, and only the DFT relaxation tells the two apart. There Pm is trivalent, with its 4f electrons held in the core, so their levels are left out of the gap.", "check_against_measurements": "This method missed its check: for six elements, differences between mean shifts were 0.32 V off, where 0.25 was allowed and predicting no change gives 0.44. That supports a large change's direction, and not its size. The other quantities are unchecked. No measured shift was compared for Pm.", "limits": "There is no silicon channel, gate metal or fixed charge, and the layer was put at the interface by hand. The potentials have no explicit long-range electrostatics. PET-MAD's energies favour large dipoles more than r²SCAN's do, so it probably exaggerates differences between layers. The slab's free faces can set its gap. The melt's height is fixed by an assumed volume for each oxide, which the added thickness mostly repeats.", "note": "This is one small glass. Its step scatters from glass to glass by 0.6 to 1.2 V, depending on the layer, so only the mean of many is a prediction. A state's shares are as our DFT code divides it among the atoms, and another division would give other shares.", "caution": "Some of these results are doubtful; see the notes after them.", "zero_of_the_shifts": "The blank only adds HfO₂ to HfO₂, which should shift nothing, yet its vacuum step lies 0.26 ± 0.05 V from that of the stack with no layer, for an unknown cause. So the zero of these shifts is unsure by about that much, and those from the blank were mostly more negative than the measured ones.", "threshold_shift_of_all_cells_V": {"mean": -0.619, "standard_error": 0.078, "cells": 128, "mean_from_the_stack_with_no_layer": -0.355}, "r2SCAN": {"vacuum_step_hafnia_less_silica_eV": -2.331, "slab_gap_eV": 3.212, "highest_filled_state_shares": {"O": 0.95, "Si": 0.03, "Hf": 0.0, "Mg": 0.02, "Pm": 0.0}, "lowest_empty_state_shares": {"O": 0.44, "Si": 0.0, "Hf": 0.46, "Mg": 0.0, "Pm": 0.1}, "threshold_shift_V": 1.065, "largest_force_left_eV_per_angstrom": 0.615, "dopants": {"Mg": {"effective_coordination_number": 4.61, "oxygen_bond_angstrom": 2.069, "share_of_its_oxygens_on_Si": 0.88, "share_of_its_oxygens_on_Hf": 0.25}, "Pm": {"effective_coordination_number": 5.87, "oxygen_bond_angstrom": 2.369, "share_of_its_oxygens_on_Si": 0.3, "share_of_its_oxygens_on_Hf": 0.8}}, "Si_O_Si_bridges": 41, "oxygens_on_one_Si": 14, "O_O_bonds": 0}, "structure_from_the_learned_potentials": {"cell_angstrom": [10.5, 10.5, 29.0], "elements": "O O Si O O O O O O Si Si O Si Si Si O O O Si O O O Si O O O Si Si O O Si O O O Si O Si O O Si O O O O O Si O Si O Si Si O O Si Si Si O O O O O Si O O O O Si Si O O O O Hf O O Hf Hf O O Hf O O O Hf O O O O O O O O O Hf O O O Hf Hf O O Hf O Hf O O Hf O Hf O Hf O O O Hf O Hf Hf O O O O O Hf Hf O Hf Hf Hf Hf O O O O O O Hf O O O O Hf O O Mg Pm Pm Mg O O O O Pm O O O O Pm O Pm Pm O O", "tags": "0111101110000010111110111110000101101110001000100110001101101110110101012112212111112221121122221122211112222121211112222211211211111122112222221111111111111111111", "positions_angstrom": [[4.499, 5.243, 8.073], [1.8, 2.691, 9.942], [5.193, 3.102, 13.453], [7.231, 5.38, 12.501], [3.488, 9.136, 17.878], [5.368, 9.921, 7.902], [4.758, 4.984, 15.74], [8.899, 9.154, 14.669], [10.143, 5.879, 10.831], [0.792, 3.009, 8.723], [7.914, 2.068, 6.449], [8.447, 5.785, 8.582], [2.76, 0.124, 5.708], [0.438, 2.083, 5.938], [9.146, 6.624, 9.842], [2.792, 8.955, 5.295], [3.722, 7.234, 10.028], [9.826, 8.089, 9.411], [3.058, 8.563, 10.678], [7.846, 7.185, 10.638], [1.456, 8.632, 10.83], [0.823, 3.657, 5.554], [5.265, 8.923, 12.703], [5.997, 1.04, 9.894], [10.144, 0.13, 10.215], [8.095, 1.407, 11.372], [1.541, 2.613, 11.566], [3.788, 9.513, 8.096], [1.086, 4.467, 8.004], [6.609, 2.054, 5.444], [2.963, 7.455, 6.126], [5.807, 7.544, 12.118], [4.731, 3.863, 5.818], [5.816, 5.649, 10.267], [4.341, 5.76, 9.64], [4.02, 1.155, 5.29], [3.039, 4.988, 12.163], [6.701, 1.101, 15.92], [5.067, 8.812, 14.276], [8.201, 5.135, 7.125], [9.337, 1.757, 5.696], [6.716, 5.608, 6.556], [2.495, 1.622, 12.344], [8.079, 3.522, 7.153], [2.84, 0.066, 7.328], [6.01, 0.874, 8.318], [3.386, 4.846, 10.571], [5.057, 2.26, 5.976], [9.622, 5.495, 6.355], [9.572, 1.601, 10.653], [6.486, 1.083, 11.411], [3.342, 8.028, 7.603], [1.396, 0.926, 5.248], [5.08, 5.308, 6.543], [2.456, 8.75, 16.656], [6.69, 6.409, 11.397], [7.493, 1.018, 7.639], [5.707, 2.254, 12.178], [2.533, 6.386, 12.788], [1.676, 6.366, 6.143], [0.103, 0.241, 13.64], [10.127, 9.213, 13.566], [9.79, 2.673, 9.435], [4.261, 6.503, 5.745], [3.493, 9.732, 9.664], [3.671, 8.95, 12.164], [0.707, 5.04, 6.492], [10.393, 9.06, 10.579], [0.707, 1.94, 7.52], [1.665, 4.099, 12.276], [5.08, 1.998, 7.589], [9.694, 8.799, 12.038], [9.103, 4.639, 22.213], [9.694, 5.866, 14.171], [2.553, 2.03, 19.641], [3.852, 2.052, 23.318], [7.352, 2.053, 23.32], [0.344, 0.482, 18.672], [5.601, 6.002, 23.693], [3.889, 0.48, 19.286], [0.235, 3.489, 18.461], [5.516, 1.888, 19.543], [8.498, 2.175, 19.434], [0.438, 9.042, 19.255], [0.348, 8.776, 21.937], [9.104, 3.197, 23.742], [3.851, 8.775, 21.934], [0.771, 5.602, 17.236], [4.328, 2.245, 14.556], [3.856, 6.053, 21.735], [3.513, 3.302, 17.403], [3.936, 5.589, 18.254], [7.346, 8.774, 21.935], [9.096, 9.888, 22.22], [7.35, 6.055, 21.735], [9.097, 0.753, 23.692], [0.735, 8.102, 14.028], [0.391, 5.65, 19.275], [5.599, 9.892, 22.223], [7.356, 3.525, 21.926], [2.101, 3.195, 23.736], [0.46, 1.997, 19.732], [6.382, 3.7, 17.581], [2.937, 5.166, 16.441], [9.175, 4.762, 20.155], [0.352, 6.056, 21.733], [5.604, 4.641, 22.211], [5.6, 0.756, 23.699], [0.348, 7.298, 23.323], [7.61, 5.666, 18.421], [3.85, 7.299, 23.323], [1.584, 7.295, 19.549], [9.096, 8.443, 23.747], [5.583, 4.561, 20.122], [7.887, 5.055, 14.322], [2.121, 4.66, 20.077], [7.234, 0.628, 19.557], [0.35, 2.052, 23.317], [2.099, 6.0, 23.689], [3.854, 3.524, 21.925], [2.1, 0.753, 23.69], [0.348, 0.804, 21.733], [9.708, 7.394, 18.779], [6.03, 5.762, 17.128], [7.346, 7.299, 23.324], [9.025, 9.726, 20.161], [7.401, 3.931, 19.396], [2.099, 9.887, 22.218], [5.284, 2.477, 16.361], [3.803, 3.746, 19.327], [5.472, 9.783, 20.088], [5.762, 7.545, 17.987], [7.346, 6.369, 15.707], [2.71, 9.687, 15.372], [3.858, 0.804, 21.736], [2.1, 8.442, 23.746], [0.115, 3.618, 16.429], [4.303, 4.357, 12.965], [7.347, 0.805, 21.736], [0.352, 3.525, 21.923], [5.597, 8.446, 23.752], [2.104, 4.639, 22.211], [9.1, 6.002, 23.691], [5.602, 3.199, 23.738], [0.419, 6.183, 12.599], [7.579, 7.755, 19.537], [8.669, 1.32, 14.716], [2.79, 8.032, 13.986], [6.164, 10.192, 12.194], [8.877, 3.653, 15.477], [10.46, 2.251, 11.851], [0.932, 8.788, 17.236], [9.819, 7.368, 15.999], [6.526, 3.414, 14.354], [0.112, 1.725, 15.933], [4.48, 0.884, 17.356], [2.274, 9.786, 20.118], [5.712, 9.508, 16.427], [7.372, 9.836, 18.106], [2.048, 1.314, 14.554], [3.81, 7.504, 19.661], [1.767, 3.912, 15.375], [2.8, 7.243, 16.028]]}, "structure_after_r2SCAN": {"cell_angstrom": [10.5, 10.5, 29.0], "elements": "O O Si O O O O O O Si Si O Si Si Si O O O Si O O O Si O O O Si Si O O Si O O O Si O Si O O Si O O O O O Si O Si O Si Si O O Si Si Si O O O O O Si O O O O Si Si O O O O Hf O O Hf Hf O O Hf O O O Hf O O O O O O O O O Hf O O O Hf Hf O O Hf O Hf O O Hf O Hf O Hf O O O Hf O Hf Hf O O O O O Hf Hf O Hf Hf Hf Hf O O O O O O Hf O O O O Hf O O Mg Pm Pm Mg O O O O Pm O O O O Pm O Pm Pm O O", "tags": "0111101110000010111110111110000101101110001000100110001101101110110101012112212111112221121122221122211112222121211112222211211211111122112222221111111111111111111", "positions_angstrom": [[4.499, 5.243, 8.073], [1.868, 2.573, 9.844], [5.291, 2.755, 13.409], [7.467, 4.959, 12.404], [3.481, 8.756, 17.474], [5.368, 9.921, 7.902], [4.805, 5.464, 15.371], [8.96, 8.763, 14.654], [10.239, 5.678, 10.777], [0.792, 3.009, 8.723], [7.914, 2.068, 6.449], [8.447, 5.785, 8.582], [2.76, 0.124, 5.708], [0.438, 2.083, 5.938], [9.225, 6.494, 9.862], [2.792, 8.955, 5.295], [3.825, 7.123, 10.02], [9.927, 7.931, 9.421], [3.14, 8.438, 10.656], [7.973, 7.006, 10.775], [1.539, 8.499, 10.904], [0.823, 3.657, 5.554], [5.464, 8.663, 12.6], [5.98, 1.08, 9.886], [10.367, -0.001, 9.946], [8.233, 1.065, 11.116], [1.652, 2.333, 11.446], [3.788, 9.513, 8.096], [1.086, 4.467, 8.004], [6.609, 2.054, 5.444], [2.963, 7.455, 6.126], [5.921, 7.153, 12.283], [4.731, 3.863, 5.818], [5.915, 5.489, 10.262], [4.437, 5.654, 9.643], [4.02, 1.155, 5.29], [3.147, 4.672, 12.072], [6.93, 0.761, 16.038], [5.474, 8.84, 14.165], [8.201, 5.135, 7.125], [9.337, 1.757, 5.696], [6.716, 5.608, 6.556], [2.653, 1.365, 12.187], [8.079, 3.522, 7.153], [2.84, 0.066, 7.328], [6.01, 0.874, 8.318], [3.481, 4.675, 10.49], [5.057, 2.26, 5.976], [9.622, 5.495, 6.355], [9.698, 1.391, 10.511], [6.653, 0.818, 11.302], [3.342, 8.028, 7.603], [1.396, 0.926, 5.248], [5.08, 5.308, 6.543], [2.417, 8.497, 16.258], [6.834, 6.116, 11.442], [7.493, 1.018, 7.639], [6.098, 1.93, 12.312], [2.64, 6.048, 12.719], [1.676, 6.366, 6.143], [0.215, -0.101, 13.924], [10.111, 8.973, 13.48], [9.831, 2.636, 9.457], [4.261, 6.503, 5.745], [3.509, 9.652, 9.679], [3.829, 8.682, 12.15], [0.707, 5.04, 6.492], [10.503, 8.976, 10.506], [0.707, 1.94, 7.52], [1.74, 3.824, 12.16], [5.08, 1.998, 7.589], [9.67, 8.952, 11.917], [9.143, 4.343, 21.784], [10.096, 5.044, 14.264], [2.595, 1.79, 19.148], [3.892, 1.756, 22.889], [7.392, 1.757, 22.891], [0.223, 0.246, 18.228], [5.641, 5.705, 23.264], [3.884, 0.234, 18.885], [0.218, 3.277, 17.945], [5.682, 1.556, 18.952], [8.603, 1.852, 19.038], [0.439, 8.769, 18.848], [0.388, 8.479, 21.508], [9.144, 2.9, 23.313], [3.891, 8.478, 21.505], [0.87, 5.357, 16.854], [4.49, 1.786, 14.441], [3.896, 5.757, 21.306], [3.858, 3.172, 17.015], [3.839, 5.418, 18.015], [7.386, 8.477, 21.506], [9.136, 9.591, 21.791], [7.39, 5.758, 21.306], [9.137, 0.457, 23.264], [0.594, 7.656, 13.687], [0.419, 5.38, 18.86], [5.639, 9.595, 21.794], [7.396, 3.228, 21.498], [2.141, 2.898, 23.307], [0.444, 1.825, 19.227], [6.626, 3.535, 17.169], [3.062, 5.027, 16.094], [9.284, 4.386, 19.754], [0.392, 5.759, 21.304], [5.644, 4.345, 21.782], [5.64, 0.46, 23.27], [0.388, 7.002, 22.894], [7.591, 5.482, 18.309], [3.89, 7.003, 22.894], [1.608, 7.054, 19.159], [9.136, 8.146, 23.318], [5.606, 4.184, 19.725], [8.144, 4.359, 14.135], [2.054, 4.341, 19.688], [7.328, 0.318, 19.103], [0.39, 1.755, 22.888], [2.139, 5.703, 23.26], [3.894, 3.227, 21.496], [2.14, 0.456, 23.261], [0.388, 0.508, 21.304], [9.73, 7.117, 18.334], [6.238, 5.553, 16.708], [7.386, 7.002, 22.895], [9.076, 9.399, 19.765], [7.452, 3.647, 19.022], [2.139, 9.59, 21.789], [5.528, 2.082, 16.21], [3.803, 3.572, 18.948], [5.549, 9.471, 19.641], [5.855, 7.306, 17.629], [7.823, 5.807, 15.489], [2.79, 9.383, 14.967], [3.898, 0.508, 21.307], [2.14, 8.146, 23.317], [0.287, 3.481, 15.86], [4.385, 3.933, 12.809], [7.387, 0.508, 21.307], [0.392, 3.228, 21.494], [5.637, 8.149, 23.323], [2.144, 4.342, 21.782], [9.14, 5.705, 23.262], [5.642, 2.902, 23.309], [0.579, 5.677, 12.518], [7.623, 7.528, 19.149], [9.256, 0.454, 15.707], [2.655, 7.745, 13.659], [6.282, 9.819, 11.808], [8.99, 2.775, 15.113], [10.612, 1.886, 11.762], [0.876, 8.647, 16.813], [9.992, 6.889, 15.705], [6.359, 3.319, 14.521], [0.691, 1.568, 15.934], [4.359, 0.527, 16.978], [2.298, 9.54, 19.676], [5.691, 9.242, 16.264], [7.629, 9.466, 17.691], [2.264, 1.039, 14.376], [3.822, 7.32, 19.246], [2.072, 3.686, 15.012], [2.543, 6.994, 15.623]]}, "notes_on_the_results": {"known_limit": "Where our DFT code holds a lanthanide's 4f shell in the core, it uses pslibrary's PAW files with an added f projector. That projector was set by agreement with VASP, so a repeat in VASP isn't wholly independent. "}, "run_times": ["melt and quench of 2 cells with the learned potential PET-MAD, 64 runs (163 atoms): 2,687 to 6,973 s each on 4 vCPUs (AMD EPYC, Intel Xeon).", "r²SCAN relaxation in our DFT code, 128 runs (163 atoms): 160 to 1,145 s each on 16 vCPUs (AMD EPYC, Intel Xeon).", "HSE06 single point in our DFT code, 4 runs (163 atoms): 549 to 961 s each on 16 vCPUs (AMD EPYC, Intel Xeon)."]}